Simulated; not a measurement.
{"formula": "SrSc2(SeO3)4", "space_group": "P-1", "property": "point defect", "of": {"defect": "interstitial Sc"}, "method": {"name": "r²SCAN supercell at one k-point, searched from several starting structures in PBEsol, corrected for its size, and set against HSE06's band edges", "program": "VASP 6.6.1, with our DFT code for the band edges and the permittivity, and pydefect 0.10.1 for the correction"}, "notes": ["Charges from +3 to −3 were calculated, in a supercell of 76 atoms whose images lie 10.6 Å apart. There, at one mean-value k-point, away from Γ, VASP relaxed 17 defect structures with PBEsol, and then, with r²SCAN, the best at each charge that the defect held. A relaxation stops, often at its first step in the second functional, once it is predicted to gain under 4 meV more in the first or 8 meV in the second, and that gain is counted. One that runs out of steps may have up to 50 meV left. The size correction (after Kumagai and Oba) uses a static permittivity of 9 to 46 by axis.", "Each charge's spin was chosen at a k-point that splits degenerate levels, and in PBEsol unless another came close there, so a higher one may be the true one. Only its likeliest places were calculated, so a lower one may have been missed. Only the nearest neighbours are listed, so longer bonds may be left out.", "The remaining notes are on the crystal's structure and ground state.", "The gap in r²SCAN is typically 20 to 30% too narrow, by our tests."], "caution": "Some of these results are doubtful; see the notes after them.", "structure": {"cell": {"a": 5.323, "b": 7.026, "c": 7.769, "alpha": 85.86, "beta": 89.14, "gamma": 84.6}, "sites": [["Sr", "1a", 0, 0, 0], ["Sc", "1b", 0, 0, 0.5], ["Sc", "1e", 0.5, 0.5, 0], ["Se", "2i", 0.0111, 0.5472, 0.7337], ["Se", "2i", 0.478, 0.1924, 0.6921], ["O", "2i", 0.023, 0.7098, 0.5642], ["O", "2i", 0.1489, 0.6528, 0.8983], ["O", "2i", 0.2365, 0.9385, 0.2835], ["O", "2i", 0.2837, 0.0168, 0.6795], ["O", "2i", 0.3016, 0.4285, 0.2198], ["O", "2i", 0.4161, 0.2388, 0.9029]], "relaxed_in": "r²SCAN", "starting_structure": "a guess, made by putting other elements into another crystal's structure, and relaxing or resizing it with learned potentials"}, "values": {"stable_charges": null, "transition_levels": null, "formation_energy_with_fermi_level_at_valence_band_top_eV": null, "formation_energy_with_fermi_level_in_mid_gap_eV": null}, "ground_state": {"method": "r²SCAN", "program": "our DFT code", "energy_above_hull_meV_per_atom": 2, "magnetic_order": "none"}, "notes_on_the_results": {"notes": ["The band edges are HSE06's, by our DFT code, 5.6 eV apart. Aligned by the mean electrostatic potential, HSE06's valence-band top lies 0.58 eV below r²SCAN's, and its conduction-band bottom 0.51 eV above r²SCAN's, whose gap is 4.54 eV with the supercell's settings. Unless it is said below, a deep level stays put while those edges move, so its depth changes by that edge's shift.", "The defect's levels aren't settled, since at a charge of −1 the whole cell rearranged. Started from the same rearrangement, the perfect supercell gains nothing that matters in PBEsol, so the rearrangement is the defect's own, and reaches too far for this cell.", "The study goes on without counting those runs of the defect, so none of the numbers below is settled. As the Fermi level rises through the gap, the defect's charge goes from +3 to +1, then 0, then −3. (+3/+1) lies 2.29 eV above the valence-band top and 3.34 eV below the conduction-band bottom. It takes more than one electron at once, but there the charge +2 lies 0.09 eV higher, so near that a negative U isn't shown. (+1/0) lies 3.04 eV above the valence-band top and 2.59 eV below the conduction-band bottom. (0/−3) lies 3.74 eV above the valence-band top and 1.89 eV below the conduction-band bottom. It takes more than one electron at once (negative U), and there the charge −1 lies 1.74 eV higher and −2 lies 0.81 eV higher.", "At a charge of +3, it has 6 O at 2.03 to 2.42 Å, and one Sr atom has moved 0.8 Å away from it. At a charge of +1, it has 5 O at 1.89 to 2.24 Å, and one Se atom has moved 0.8 Å away from it. At a charge of 0, with one unpaired electron and 67% of the atoms' spin on one Se, it has 5 O at 1.94 to 2.33 Å, and one Se atom has moved 1.2 Å away from it. At a charge of −3, it has 3 O at 1.89 to 2.08 Å, and 2 O atoms have moved 1.1 to 1.3 Å off their sites.", "Formation energy, not settled: 3.77 eV with the Fermi level in mid-gap (−3.62 eV at the valence-band top and −1.67 eV at the conduction-band bottom), under the conditions of growth that favour the defect most, with a chemical potential, counted from the element at 0 K, of −7.81 eV for Sc, in equilibrium with elemental Se, solid Sc₂(SeO₃)₃ from the Materials Project and solid Sc₂O₂(SeO₃) from OQMD. Under the conditions that favour it least, it costs 0.80 eV more. Where the energy is below zero, the defect would form until it had moved the Fermi level. These energies put the crystal 2 meV per atom above its competing phases of other formulas, which is within the functional's error, so it is taken as level with them, which narrows the chemical potentials' range or fixes them.", "At a charge of 0 the defect can capture a hole from the valence-band top, which frees 3.04 eV. Its luminescence isn't settled, since its levels aren't, so these numbers are only for information. The atoms then move, by 8.7 amu^½ Å in mass-weighted distance, and give 2.24 eV to phonons, so the emission peaks at 0.80 eV. Of that relaxation, 0.39 eV is the correction for the cell's size, mostly for the ions' polarisation beyond it. The motion and its forces are only those within the cell. By the forces that set off that motion, the phonons' mean energy is 26 meV, and so the Huang–Rhys factor is 86. That makes the band 0.57 eV wide at half its height in the cold, and 0.83 eV at 300 K. The two states' parabolas cross 0.07 eV up, which is the classical barrier to capture without light. Any error in HSE06's gap passes into these energies.", "At a charge of −1 and −3 at least one starting structure didn't settle, or rearranged the whole cell, and is left out. Where Sc has a partly filled d or f shell, its levels are less sure, since r²SCAN misplaces such a shell.", "These further numbers aren't settled. Another state at a charge of −1 isn't counted, since the whole cell rearranged. If it is counted, then by r²SCAN's own states, at +3, +2, +1, 0, −1, −2 and −3, the uncounted state at a charge of −1 misses being stable by 0.63 eV."], "on_the_method": {"known_error": "This sort of defect wasn't checked systematically, but donors' levels deeper than 0.1 eV were 0.4 eV from measured ones on average, and anion vacancies' 0.6 eV; formation energies were 0.5 eV off for Schottky and Frenkel pairs, nearly all in halides, and a like calculation of neutral oxygen vacancies was 0.8 eV off."}}, "run_times": {"this_property": ["Our DFT code, r²SCAN single point (19 atoms, 36 k-points): 10 s on 4 vCPUs (Intel Xeon).", "Our DFT code, HSE06 single point with band energies (19 atoms, 24 k-points, bands at 4 k-points): 1.9 min on 16 vCPUs (AMD EPYC).", "Our DFT code, r²SCAN single point with band energies (19 atoms, 64 k-points, bands at 4 k-points): 9 s on 16 vCPUs (AMD EPYC).", "Our DFT code, r²SCAN DFPT Γ-point phonons, permittivity and Born charges with their ground state (19 atoms, 36 k-points, further k-points of its own for the field's response): 46 s on 16 vCPUs (AMD EPYC).", "pydefect, finite-size charge corrections, 25 runs: 2 to 5 s each on 4 vCPUs (AMD EPYC), summing to 88 s.", "Its runs, timed or not, include those on the perfect crystal, and any on an element, but not those behind its hull of competing phases."]}}